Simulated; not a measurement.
{"formula": "C14H12Cl3N5Os", "space_group": "C2/c", "property": "orbital make-up of the electronic states", "method": {"name": "r²SCAN+rVV10, with Löwdin's projections of the states", "program": "our DFT code", "known_error": "In our tests on 61 crystals, our DFT code and VASP agreed within 0.05 eV on a centre and 1 point on a share nine times in ten, but another choice of orbitals often changes a share by 10 to 60% of itself, and typically moves a centre by 0.1 eV, or by 0.3 for an early metal's d and 0.7 for a metal's p."}, "notes": ["Our DFT code projects the states on free atoms' orbitals, made orthogonal by Löwdin's method, and our own script averages over energy, so counts and shares are approximate.", "A shell's centre is the mean energy of the middle 80% of its filled states, over all its element's atoms, and its marks are the means around their 10% and 90% points. Its count includes its share of the bonds, so a formally empty shell has one too.", "Energies are from the valence-band top, and states are counted down to −12 eV. A shell may have gaps between its marks, so its centre is a mean and needn't be a level. Weight in a distant band can pull a mark far out, and the centre too.", "The shares of the highest filled and the lowest empty state are means over any states that are degenerate with them. Those within 0.3 eV can differ, since a flatter band nearby can outweigh that state.", "The rest of the states lies in shells that aren't named, such as most elements' outer s, or in no orbital, as between the atoms. Most metals' empty p shells aren't projected on, so their neighbours' counts and shares take in part of that weight.", "These states are calculated without spin–orbit coupling, which would split Os 5d."], "caution": "Some of these results are doubtful; see the notes after them.", "values": {"filled_shells": {"Os 5d": {"electrons_per_atom": 5.6, "centre_eV": -4.2, "lower_mark_eV": -6.4, "upper_mark_eV": -0.4}, "C 2p": {"electrons_per_atom": 2.8, "centre_eV": -4.88, "lower_mark_eV": -9.8, "upper_mark_eV": -0.9}, "N 2p": {"electrons_per_atom": 3.3, "centre_eV": -5.69, "lower_mark_eV": -10.4, "upper_mark_eV": -1.3}, "H 1s": {"electrons_per_atom": 0.7, "centre_eV": -6.37, "lower_mark_eV": -10.7, "upper_mark_eV": -3.3}, "Cl 3p": {"electrons_per_atom": 5.5, "centre_eV": -2.11, "lower_mark_eV": -4.4, "upper_mark_eV": -0.9}}, "shares_within_0.3_eV_of_the_valence_band_top_percent": {"C 2p": 54, "N 2p": 19, "Cl 3p": 13, "Os 5d": 13, "the rest": 1}, "shares_within_0.3_eV_of_the_conduction_band_bottom_percent": {"N 2p": 47, "Os 5d": 38, "C 2p": 7, "Cl 3p": 5, "the rest": 3}, "shares_of_the_highest_filled_state_percent": {"C 2p": 67, "N 2p": 27, "Cl 3p": 5, "the rest": 1}, "shares_of_the_lowest_empty_state_percent": {"N 2p": 47, "Os 5d": 34, "C 2p": 13, "Cl 3p": 2, "the rest": 3}}, "structure": {"cell": {"a": 14.286, "b": 12.387, "c": 9.171, "beta": 102.95}, "sites": [["Os", "4e", 0, 0.1995, 0.25], ["C", "8f", 0.0909, 0.389, 0.9515], ["C", "8f", 0.1263, 0.3321, 0.8467], ["C", "8f", 0.1521, 0.4502, 0.0644], ["C", "8f", 0.2123, 0.2065, 0.2298], ["C", "8f", 0.2144, 0.1011, 0.0317], ["C", "8f", 0.2256, 0.3375, 0.8539], ["C", "8f", 0.2503, 0.0438, 0.9244], ["N", "4e", 0, 0.3314, 0.25], ["N", "8f", 0.1227, 0.1753, 0.1699], ["N", "8f", 0.1238, 0.1119, 0.0501], ["H", "8f", 0.0149, 0.3857, 0.9502], ["H", "8f", 0.0619, 0.0833, 0.9839], ["H", "8f", 0.0804, 0.2832, 0.7618], ["H", "8f", 0.1211, 0.4922, 0.1461], ["H", "8f", 0.2028, -0.001, 0.8371], ["H", "8f", 0.2274, 0.2566, 0.3284], ["Cl", "4e", 0, 0.9898, 0.25], ["Cl", "8f", 0.0936, 0.1763, 0.4948]], "relaxed_in": "r²SCAN+rVV10", "starting_structure": "a measured one from the Crystallography Open Database"}, "ground_state": {"method": "r²SCAN+rVV10", "program": "our DFT code", "energy_above_hull_meV_per_atom": 299, "magnetic_order": "none"}, "notes_on_the_results": {"notes": ["What a shell has below the lowest energy that is counted, as in the 2s bands of N, O and F, is left out, so its count can be short. That limit may run through a band here, so the marks and centres of N 2p and H 1s may depend on it.", "The remaining notes are on the crystal's structure and ground state.", "Its volume ends 6% smaller and its cell's b ends 6% shorter than in the measured structure from which it began. The calculation leaves out thermal and zero-point expansion.", "In our tests on crystals of molecules, so narrow a gap in r²SCAN+rVV10 was typically 25 to 40% narrower than HSE06's."]}, "run_times": {"this_property": ["Our DFT code, r²SCAN+rVV10 single point with density of states (70 atoms, 3×3×3 k-mesh, 252-point k-mesh for the density of states): 1.8 min on 16 vCPUs (AMD EPYC)."]}}